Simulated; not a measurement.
{"material": "PdCu₃ on c-BN(110)", "family": "contacts to nitride semiconductors", "design": {"semiconductor": "c-BN", "face": "(110)", "contact": "PdCu3"}, "name": "PdCu₃ on c-BN(110)", "semiconductor": "c-BN", "semiconductor_face": "(110)", "contact": "PdCu3", "contact_structure": "relaxed from COD 5910109", "contact_space_group": "Pm-3m", "spin": "none, so any magnetic order is left out", "terminating_element": null, "segregated_element": null, "method": "Periodic cells of alternating semiconductor and contact, each with two interfaces and its own orientation of the contact, which takes the strain. The learned potential PET-MAD chose each cell's endings and arrangement. Our DFT code then relaxed all but the semiconductor's middle in r²SCAN (PAW, 480 eV). A barrier joins r²SCAN's Fermi level to the bulk's HSE06 band edges through the electrostatic potential in that middle, with spin–orbit coupling in the valence edge. It and the interface energy are means of the cell's two interfaces. The interface energy is against the bulk semiconductor and the strained contact, whose strain energy is the learned potential's, at the chemical potentials given, which are in the middle of any range that is left free, and against the pure element for any added atoms. That with no reservoir has each cell at the potentials that favour it least, of those that the two crystals allow. A relaxation has settled once its forces are under 0.12 eV/Å and the next step promises under 0.03 eV, or once they are under 0.35 eV/Å and two steps have gained under 0.03 eV.", "check_against_measurements": {"summary": "This method failed its comparison with measurements on such contacts. Against published electron barriers of 13 contacts on GaN and AlN, it was 1.16 eV off (root mean square), though studies of n-type and p-type layers differ by more than that among themselves. Within one study, the difference between two contacts was 1.00 eV off, which is worse than the 0.42 eV of predicting none. AlGaN₂, BN, most compounds and interface energies are unchecked. That comparison came before the search was made to favour stoichiometric faces, and a rerun of most of its cases was still worse than predicting none. The calculated gaps of GaN and AlN are 3.15 and 5.61 eV, against a measured 3.43 (Liu et al., MRS Proceedings) and 6.02 (Physical Review B 82, 075208, 2010). So these values are this method's, and aren't known to be a real contact's.", "properties": {}}, "notes": ["every interface is clean and at 0 K; the search lets the outer 3 to 4 Å of each crystal mix, which for a reactive metal can take up most or all of the contact, as that may be only 11 Å thick", "the search is short and can miss the lowest arrangement, and the barriers have no image lowering or band bending", "the k-mesh is shifted to leave out the zone's centre, so states at a band's very edge aren't sampled; a negative barrier means that the Fermi level lies in the band, and its size is rough", "VASP supplied the band edges' small steps from the k-mesh to the true extrema, and the spin–orbit shift", "in choosing the cells, any more or less N than a stoichiometric face has was priced at whichever end of the semiconductor's range of chemical potentials favours it least"], "electron_barrier_eV": 2.8, "hole_barrier_eV": 2.98, "hse06_band_gap_eV": 5.78, "interface_energy_J_per_m2": 3.66, "interface_energy_with_no_reservoir_J_per_m2": 3.73, "values_are": "means over the cells", "cells_without_a_result": 0, "barrier_standard_error_eV": 0.16, "barrier_standard_error_is": "from the 0.27 eV by which such a contact's cells usually scatter", "chemical_potentials_against_the_elements_eV": {"B": -1.32, "N": -1.32, "Pd": -0.2, "Cu": -0.07}, "cells": [{"contact_face": "(110)", "contact_strains_percent": [-1.6, -1.6], "area_angstrom2": 36.9, "formula": "B64Cu32N64Pd12", "electron_barrier_eV": 2.93, "hole_barrier_eV": 2.85, "interface_energy_J_per_m2": 3.53, "k_mesh": [4, 4, 1], "largest_force_eV_per_angstrom": 0.348, "relaxation_settled": true, "thickest_mixed_layer_angstrom": 0.0, "contact_atoms": 44, "contact_atoms_over_3.6_angstrom_from_the_semiconductors": 28, "structure_from_the_learned_potential": {"lattice_angstrom": [[5.11, 3.613, 0.0], [-5.11, 3.613, 0.0], [-1.292, -1.788, 35.587]], "species": ["Cu", "Cu", "Pd", "Pd", "Cu", "Cu", "Cu", "Cu", "Cu", "Cu", "Pd", "Pd", "N", "N", "N", "N", "B", "B", "B", "B", "N", "B", "N", "B", "N", "N", "B", "B", "N", "N", "N", "N", "B", "B", "B", "B", "B", "B", "B", "N", "B", "N", "N", "N", "B", "N", "B", "B", "B", "N", "N", "N", "N", "N", "N", "N", "B", "B", "B", "B", "N", "N", "N", "N", "B", "B", "B", "B", "N", "N", "N", "N", "B", "B", "B", "B", "N", "N", "N", "N", "B", "B", "B", "B", "N", "N", "N", "N", "B", "B", "B", "B", "N", "N", "N", "N", "B", "B", "B", "B", "N", "B", "N", "N", "B", "N", "B", "B", "N", "N", "B", "B", "N", "N", "B", "B", "B", "B", "B", "B", "N", "N", "N", "N", "B", "B", "B", "N", "N", "N", "N", "B", "B", "B", "B", "B", "N", "N", "N", "N", "Pd", "Pd", "Cu", "Cu", "Cu", "Cu", "Cu", "Cu", "Pd", "Pd", "Cu", "Cu", "Cu", "Cu", "Cu", "Cu", "Cu", "Cu", "Pd", "Pd", "Cu", "Cu", "Cu", "Cu", "Cu", "Cu", "Pd", "Pd", "Cu", "Cu", "Cu", "Cu"], "cartesian_positions_angstrom": [[-0.0, 0.461, -13.851], [-0.0, 4.074, -13.852], [-2.554, 4.07, -13.831], [2.556, 4.07, -13.831], [-1.257, 5.866, -12.576], [1.252, 2.252, -12.577], [1.252, 5.865, -12.577], [-1.257, 2.252, -12.576], [-2.56, 3.961, -11.23], [2.551, 3.961, -11.23], [-0.004, 0.53, -11.187], [-0.004, 4.143, -11.192], [2.564, 2.658, -9.595], [-2.56, 2.646, -9.6], [0.005, 6.277, -9.543], [0.001, 2.674, -9.554], [1.272, 1.907, -9.454], [1.268, 5.502, -9.461], [-1.264, 1.899, -9.452], [-1.263, 5.508, -9.465], [1.284, 4.488, -8.315], [2.557, 3.597, -8.302], [-1.279, 4.487, -8.322], [-2.558, 3.594, -8.31], [-3.837, 4.486, -8.317], [-1.28, 0.87, -8.311], [-0.003, -0.011, -8.283], [0.005, 3.607, -8.291], [-2.555, 2.703, -7.026], [2.558, 2.699, -7.025], [-0.004, 2.705, -7.02], [-0.0, 6.312, -7.019], [-1.276, 5.41, -7.006], [1.282, 5.414, -7.004], [1.279, 1.804, -7.006], [-1.281, 1.801, -7.002], [2.558, 3.61, -5.74], [-2.553, 3.611, -5.741], [0.002, 3.612, -5.734], [-1.279, 4.514, -5.746], [0.003, -0.007, -5.738], [1.282, 4.512, -5.748], [1.278, 0.899, -5.75], [-1.276, 0.897, -5.746], [1.28, 5.418, -4.465], [2.555, 2.709, -4.472], [-1.275, 5.421, -4.464], [-1.279, 1.805, -4.464], [1.281, 1.805, -4.465], [-2.555, 2.709, -4.473], [0.0, 2.705, -4.467], [0.003, 6.322, -4.468], [1.278, 4.517, -3.194], [-1.278, 4.517, -3.194], [-1.278, 0.903, -3.194], [1.278, 0.903, -3.194], [-2.555, 3.613, -3.194], [0.0, 0.0, -3.194], [0.0, 3.613, -3.194], [2.555, 3.613, -3.194], [-2.555, 2.71, -1.916], [0.0, 6.323, -1.916], [0.0, 2.71, -1.916], [2.555, 2.71, -1.916], [-1.278, 5.42, -1.916], [1.278, 1.807, -1.916], [1.278, 5.42, -1.916], [-1.278, 1.807, -1.916], [-1.278, 4.517, -0.639], [1.278, 0.903, -0.639], [1.278, 4.517, -0.639], [-1.278, 0.903, -0.639], [-5.11, 3.613, -0.639], [2.555, 3.613, -0.639], [-2.555, 3.613, -0.639], [0.0, 3.613, -0.639], [0.0, 6.323, 0.639], [2.555, 2.71, 0.639], [-2.555, 2.71, 0.639], [0.0, 2.71, 0.639], [1.278, 1.807, 0.639], [-1.278, 1.807, 0.639], [-1.278, 5.42, 0.639], [1.278, 5.42, 0.639], [1.278, 0.903, 1.916], [-1.278, 0.903, 1.916], [-1.278, 4.517, 1.916], [1.278, 4.517, 1.916], [2.555, 3.613, 1.916], [0.0, 3.613, 1.916], [-5.11, 3.613, 1.916], [-2.555, 3.613, 1.916], [2.555, 2.71, 3.194], [0.0, 2.71, 3.194], [0.0, 6.323, 3.194], [-2.555, 2.71, 3.194], [-1.278, 1.807, 3.194], [1.278, 5.42, 3.194], [1.278, 1.807, 3.194], [-1.278, 5.42, 3.194], [-1.277, 4.52, 4.472], [2.555, 3.62, 4.462], [1.281, 0.904, 4.472], [1.272, 4.519, 4.47], [-0.002, 3.612, 4.466], [-1.277, 0.904, 4.467], [-2.55, 3.613, 4.465], [0.001, 0.003, 4.464], [2.55, 2.709, 5.742], [-2.55, 2.707, 5.747], [1.274, 1.806, 5.739], [-1.278, 5.424, 5.739], [-0.001, 2.71, 5.752], [-0.001, 6.32, 5.744], [1.28, 5.424, 5.734], [-1.274, 1.805, 5.734], [-2.555, 3.614, 7.001], [-0.004, 0.0, 6.995], [0.004, 3.615, 7.006], [2.564, 3.609, 7.004], [1.272, 0.899, 7.018], [1.285, 4.512, 7.011], [-1.275, 4.51, 7.021], [-1.277, 0.904, 7.023], [1.281, 1.804, 8.289], [1.276, 5.417, 8.282], [-1.274, 5.408, 8.302], [-0.002, 2.685, 8.313], [-2.558, 2.686, 8.308], [-0.001, 6.305, 8.308], [2.561, 2.69, 8.321], [-1.28, 1.799, 8.303], [0.016, 3.714, 9.455], [0.008, 0.099, 9.458], [-2.57, 3.708, 9.455], [2.538, 3.716, 9.462], [-3.834, 4.482, 9.55], [1.277, 4.494, 9.549], [-1.28, 4.462, 9.593], [3.828, 4.469, 9.593], [1.275, 5.97, 11.181], [1.275, 2.355, 11.18], [-1.28, 5.79, 11.217], [-1.28, 2.178, 11.218], [2.528, 4.079, 12.567], [0.018, 0.466, 12.567], [0.018, 4.079, 12.567], [-2.582, 4.079, 12.567], [-1.282, 5.897, 13.823], [-1.282, 2.284, 13.823], [1.272, 5.9, 13.841], [1.272, 2.286, 13.841], [2.553, 4.095, 15.168], [-2.557, 4.095, 15.168], [-0.014, 0.482, 15.17], [-0.014, 4.095, 15.17], [-1.286, 2.288, 16.468], [-1.286, 5.901, 16.468], [1.27, 5.901, 16.474], [1.27, 2.287, 16.474], [-0.012, 4.094, 17.788], [-0.012, 0.48, 17.788], [2.544, 4.094, 17.79], [-2.566, 4.094, 17.79], [1.266, 5.901, 19.11], [1.266, 2.288, 19.11], [-1.288, 5.901, 19.106], [-1.288, 2.287, 19.106], [-2.575, 4.095, 20.409], [2.535, 4.095, 20.409], [-0.008, 4.095, 20.41], [-0.008, 0.482, 20.41]]}, "structure_relaxed_in_r2scan": {"lattice_angstrom": [[5.11, 3.613, 0.0], [-5.11, 3.613, 0.0], [-1.283, -1.798, 35.644]], "species": ["Cu", "Cu", "Pd", "Pd", "Cu", "Cu", "Cu", "Cu", "Cu", "Cu", "Pd", "Pd", "N", "N", "N", "N", "B", "B", "B", "B", "N", "B", "N", "B", "N", "N", "B", "B", "N", "N", "N", "N", "B", "B", "B", "B", "B", "B", "B", "N", "B", "N", "N", "N", "B", "N", "B", "B", "B", "N", "N", "N", "N", "N", "N", "N", "B", "B", "B", "B", "N", "N", "N", "N", "B", "B", "B", "B", "N", "N", "N", "N", "B", "B", "B", "B", "N", "N", "N", "N", "B", "B", "B", "B", "N", "N", "N", "N", "B", "B", "B", "B", "N", "N", "N", "N", "B", "B", "B", "B", "N", "B", "N", "N", "B", "N", "B", "B", "N", "N", "B", "B", "N", "N", "B", "B", "B", "B", "B", "B", "N", "N", "N", "N", "B", "B", "B", "N", "N", "N", "N", "B", "B", "B", "B", "B", "N", "N", "N", "N", "Pd", "Pd", "Cu", "Cu", "Cu", "Cu", "Cu", "Cu", "Pd", "Pd", "Cu", "Cu", "Cu", "Cu", "Cu", "Cu", "Cu", "Cu", "Pd", "Pd", "Cu", "Cu", "Cu", "Cu", "Cu", "Cu", "Pd", "Pd", "Cu", "Cu", "Cu", "Cu"], "cartesian_positions_angstrom": [[-0.002, 0.496, -13.871], [-0.002, 4.11, -13.871], [-2.556, 4.102, -13.849], [2.554, 4.102, -13.849], [-1.254, 5.891, -12.6], [1.25, 2.278, -12.6], [1.25, 5.891, -12.6], [-1.253, 2.278, -12.6], [-2.557, 3.926, -11.251], [2.553, 3.925, -11.251], [-0.002, 0.563, -11.183], [-0.002, 4.176, -11.184], [2.553, 2.663, -9.585], [-2.556, 2.662, -9.586], [-0.001, 6.298, -9.537], [-0.002, 2.688, -9.538], [1.264, 1.892, -9.488], [1.265, 5.504, -9.488], [-1.266, 1.89, -9.488], [-1.267, 5.505, -9.489], [1.284, 4.499, -8.308], [2.559, 3.602, -8.326], [-1.276, 4.498, -8.311], [-2.551, 3.603, -8.329], [-3.825, 4.5, -8.309], [-1.276, 0.885, -8.31], [0.005, 0.004, -8.304], [0.004, 3.617, -8.304], [-2.547, 2.706, -7.02], [2.554, 2.702, -7.019], [0.001, 2.706, -7.011], [0.004, 6.317, -7.014], [-1.278, 5.42, -7.02], [1.286, 5.421, -7.016], [1.278, 1.803, -7.013], [-1.275, 1.801, -7.015], [2.554, 3.611, -5.751], [-2.554, 3.61, -5.749], [0.0, 3.612, -5.745], [-1.278, 4.514, -5.747], [0.001, -0.002, -5.748], [1.278, 4.515, -5.742], [1.28, 0.9, -5.738], [-1.278, 0.899, -5.739], [1.274, 5.423, -4.469], [2.556, 2.712, -4.469], [-1.28, 5.42, -4.471], [-1.28, 1.81, -4.468], [1.278, 1.811, -4.467], [-2.558, 2.71, -4.467], [-0.001, 2.71, -4.466], [-0.004, 6.325, -4.468], [1.278, 4.517, -3.194], [-1.278, 4.517, -3.194], [-1.278, 0.903, -3.194], [1.278, 0.903, -3.194], [-2.555, 3.613, -3.194], [0.0, 0.0, -3.194], [0.0, 3.613, -3.194], [2.555, 3.613, -3.194], [-2.555, 2.71, -1.916], [0.0, 6.323, -1.916], [0.0, 2.71, -1.916], [2.555, 2.71, -1.916], [-1.278, 5.42, -1.916], [1.278, 1.807, -1.916], [1.278, 5.42, -1.916], [-1.278, 1.807, -1.916], [-1.278, 4.517, -0.639], [1.278, 0.903, -0.639], [1.278, 4.517, -0.639], [-1.278, 0.903, -0.639], [-5.11, 3.613, -0.639], [2.555, 3.613, -0.639], [-2.555, 3.613, -0.639], [0.0, 3.613, -0.639], [0.0, 6.323, 0.639], [2.555, 2.71, 0.639], [-2.555, 2.71, 0.639], [0.0, 2.71, 0.639], [1.278, 1.807, 0.639], [-1.278, 1.807, 0.639], [-1.278, 5.42, 0.639], [1.278, 5.42, 0.639], [1.278, 0.903, 1.916], [-1.278, 0.903, 1.916], [-1.278, 4.517, 1.916], [1.278, 4.517, 1.916], [2.555, 3.613, 1.916], [0.0, 3.613, 1.916], [-5.11, 3.613, 1.916], [-2.555, 3.613, 1.916], [2.555, 2.71, 3.194], [0.0, 2.71, 3.194], [0.0, 6.323, 3.194], [-2.555, 2.71, 3.194], [-1.278, 1.807, 3.194], [1.278, 5.42, 3.194], [1.278, 1.807, 3.194], [-1.278, 5.42, 3.194], [-1.28, 4.516, 4.468], [2.561, 3.616, 4.468], [1.277, 0.906, 4.471], [1.283, 4.517, 4.468], [0.001, 3.62, 4.465], [-1.273, 0.907, 4.472], [-2.557, 3.616, 4.467], [0.001, 0.002, 4.468], [2.557, 2.713, 5.745], [-2.559, 2.715, 5.745], [1.277, 1.813, 5.744], [-1.275, 5.425, 5.743], [-0.003, 2.712, 5.738], [-0.001, 6.33, 5.748], [1.274, 5.425, 5.741], [-1.282, 1.813, 5.748], [-2.549, 3.621, 7.017], [-0.006, 0.013, 7.017], [-0.006, 3.618, 7.01], [2.55, 3.622, 7.015], [1.279, 0.904, 7.009], [1.27, 4.522, 7.01], [-1.276, 4.524, 7.019], [-1.285, 0.907, 7.019], [1.274, 1.824, 8.298], [1.274, 5.438, 8.3], [-1.282, 5.423, 8.325], [-0.005, 2.709, 8.311], [-2.555, 2.705, 8.313], [-0.008, 6.319, 8.309], [2.554, 2.706, 8.312], [-1.279, 1.811, 8.322], [0.015, 3.715, 9.489], [0.014, 0.1, 9.487], [-2.567, 3.713, 9.489], [2.543, 3.713, 9.489], [-3.831, 4.511, 9.536], [1.28, 4.511, 9.537], [-1.277, 4.483, 9.583], [3.833, 4.484, 9.58], [1.277, 5.997, 11.182], [1.277, 2.384, 11.182], [-1.278, 5.749, 11.248], [-1.278, 2.135, 11.247], [2.528, 4.099, 12.596], [0.024, 0.486, 12.596], [0.024, 4.099, 12.596], [-2.582, 4.099, 12.596], [-1.28, 5.922, 13.845], [-1.28, 2.309, 13.845], [1.275, 5.93, 13.867], [1.275, 2.317, 13.867], [2.559, 4.124, 15.213], [-2.551, 4.124, 15.213], [-0.011, 0.511, 15.213], [-0.011, 4.124, 15.213], [-1.282, 2.312, 16.499], [-1.282, 5.926, 16.499], [1.273, 5.932, 16.498], [1.273, 2.319, 16.498], [-0.006, 4.122, 17.819], [-0.005, 0.508, 17.819], [2.55, 4.122, 17.819], [-2.56, 4.122, 17.819], [1.271, 5.924, 19.14], [1.271, 2.311, 19.14], [-1.284, 5.931, 19.141], [-1.284, 2.318, 19.142], [-2.569, 4.122, 20.426], [2.541, 4.121, 20.426], [0.001, 4.122, 20.426], [0.001, 0.508, 20.426]]}}, {"contact_face": "(100)", "contact_strains_percent": [4.3, -1.6], "area_angstrom2": 55.4, "formula": "B96Cu52N96Pd20", "electron_barrier_eV": 2.7, "hole_barrier_eV": 3.08, "interface_energy_J_per_m2": 3.64, "k_mesh": [4, 4, 1], "largest_force_eV_per_angstrom": 0.166, "relaxation_settled": true, "thickest_mixed_layer_angstrom": 0.0, "contact_atoms": 72, "contact_atoms_over_3.6_angstrom_from_the_semiconductors": 56, "structure_from_the_learned_potential": {"lattice_angstrom": [[0.0, 7.227, 0.0], [-7.665, 0.0, 0.0], [-2.553, -1.803, 37.526]], "species": ["Cu", "Cu", "Cu", "Cu", "Cu", "Cu", "Cu", "Cu", "Pd", "Pd", "Cu", "Cu", "Cu", "Cu", "Pd", "Pd", "N", "N", "N", "N", "N", "N", "B", "B", "B", "B", "B", "B", "N", "N", "B", "B", "B", "B", "N", "N", "N", "N", "B", "B", "N", "N", "N", "N", "B", "N", "B", "N", "B", "B", "B", "B", "B", "N", "B", "B", "B", "N", "B", "N", "N", "N", "N", "B", "N", "N", "B", "N", "B", "N", "B", "B", "N", "B", "B", "N", "N", "N", "N", "N", "N", "N", "B", "B", "B", "B", "B", "B", "N", "N", "N", "N", "N", "N", "B", "B", "B", "B", "B", "B", "N", "N", "N", "N", "N", "N", "B", "B", "B", "B", "B", "B", "N", "N", "N", "N", "N", "N", "B", "B", "B", "B", "B", "B", "N", "N", "N", "N", "N", "N", "B", "B", "B", "B", "B", "B", "N", "N", "N", "N", "N", "N", "B", "B", "B", "B", "B", "B", "N", "N", "N", "N", "B", "B", "B", "B", "B", "N", "B", "N", "B", "N", "B", "N", "N", "N", "B", "B", "N", "N", "B", "B", "B", "B", "B", "B", "N", "N", "B", "N", "B", "N", "N", "N", "B", "B", "N", "N", "N", "N", "B", "B", "B", "B", "N", "N", "B", "B", "B", "B", "B", "B", "N", "N", "N", "N", "N", "N", "Pd", "Pd", "Cu", "Cu", "Cu", "Cu", "Pd", "Pd", "Cu", "Cu", "Cu", "Cu", "Cu", "Cu", "Cu", "Cu", "Pd", "Cu", "Pd", "Cu", "Pd", "Cu", "Pd", "Cu", "Cu", "Cu", "Cu", "Cu", "Cu", "Cu", "Cu", "Cu", "Pd", "Cu", "Pd", "Cu", "Pd", "Cu", "Pd", "Cu", "Cu", "Cu", "Cu", "Cu", "Cu", "Cu", "Cu", "Cu", "Pd", "Cu", "Pd", "Cu", "Pd", "Cu", "Pd", "Cu"], "cartesian_positions_angstrom": [[-3.832, 3.286, -13.389], [-3.832, 6.899, -13.39], [-1.88, 5.086, -13.328], [-5.779, 1.472, -13.327], [-5.779, 5.085, -13.327], [-1.88, 1.472, -13.328], [-7.664, 3.33, -13.253], [-7.664, 6.943, -13.253], [-3.827, 5.082, -11.642], [-3.827, 1.469, -11.643], [-5.676, 6.938, -11.527], [-1.978, 3.324, -11.525], [-5.676, 3.325, -11.525], [-1.978, 6.938, -11.526], [-7.66, 5.134, -11.426], [-7.659, 1.521, -11.425], [-5.132, 6.258, -9.571], [-2.537, 6.264, -9.569], [-2.533, 2.635, -9.57], [-5.128, 2.646, -9.564], [-7.665, 2.626, -9.491], [-7.666, 6.235, -9.494], [-3.833, 5.522, -9.46], [-3.833, 1.901, -9.461], [-6.398, 5.518, -9.391], [-6.398, 1.907, -9.383], [-1.263, 1.904, -9.391], [-1.27, 5.523, -9.392], [-3.836, 0.865, -8.329], [-3.832, 4.479, -8.332], [-5.107, -0.02, -8.314], [-2.559, -0.014, -8.31], [-5.106, 3.598, -8.308], [-2.557, 3.592, -8.317], [-6.38, 4.474, -8.307], [-6.386, 0.855, -8.3], [-1.283, 0.859, -8.308], [-1.28, 4.472, -8.311], [-7.669, -0.007, -8.296], [0.006, 3.61, -8.291], [-5.108, 2.69, -7.023], [-5.109, 6.304, -7.024], [-2.554, 2.688, -7.026], [-2.554, 6.307, -7.02], [-3.832, 1.794, -7.012], [0.003, 6.311, -7.01], [-3.83, 5.406, -7.011], [-7.665, 2.698, -7.008], [-6.383, 5.405, -6.995], [-6.385, 1.798, -6.991], [-1.277, 5.405, -6.994], [-1.275, 1.791, -6.993], [-5.108, 3.606, -5.741], [-3.834, 0.893, -5.753], [-2.554, -0.006, -5.737], [-2.553, 3.604, -5.744], [-5.112, -0.009, -5.739], [-3.831, 4.506, -5.75], [-7.662, -0.008, -5.729], [-1.276, 4.502, -5.745], [-6.386, 4.51, -5.74], [-1.275, 0.891, -5.741], [-6.389, 0.896, -5.741], [-7.66, 3.608, -5.728], [-5.112, 2.704, -4.47], [-2.553, 6.32, -4.467], [-3.833, 1.804, -4.468], [-5.111, 6.32, -4.466], [-6.389, 1.806, -4.463], [-2.555, 2.705, -4.471], [-6.386, 5.421, -4.463], [-1.276, 1.804, -4.466], [0.002, 6.323, -4.463], [-3.831, 5.421, -4.469], [-1.274, 5.419, -4.47], [-7.667, 2.706, -4.463], [-1.278, 4.517, -3.194], [-1.278, 0.903, -3.194], [-6.387, 4.517, -3.194], [-6.387, 0.903, -3.194], [-3.832, 4.517, -3.194], [-3.832, 0.903, -3.194], [0.0, 0.0, -3.194], [0.0, 3.613, -3.194], [-5.11, 0.0, -3.194], [-5.11, 3.613, -3.194], [-2.555, 0.0, -3.194], [-2.555, 3.613, -3.194], [0.0, 6.323, -1.916], [0.0, 2.71, -1.916], [-5.11, 6.323, -1.916], [-5.11, 2.71, -1.916], [-2.555, 6.323, -1.916], [-2.555, 2.71, -1.916], [-6.387, 1.807, -1.916], [-6.387, 5.42, -1.916], [-3.832, 1.807, -1.916], [-3.832, 5.42, -1.916], [-1.278, 1.807, -1.916], [-1.278, 5.42, -1.916], [-6.387, 0.903, -0.639], [-6.387, 4.517, -0.639], [-3.832, 0.903, -0.639], [-3.832, 4.517, -0.639], [-1.278, 0.903, -0.639], [-1.278, 4.517, -0.639], [-5.11, 3.613, -0.639], [-5.11, 7.227, -0.639], [-2.555, 3.613, -0.639], [-2.555, 7.227, -0.639], [0.0, 3.613, -0.639], [0.0, 7.227, -0.639], [-5.11, 2.71, 0.639], [-5.11, 6.323, 0.639], [-2.555, 2.71, 0.639], [-2.555, 6.323, 0.639], [-7.665, 2.71, 0.639], [-7.665, 6.323, 0.639], [-3.832, 5.42, 0.639], [-3.832, 1.807, 0.639], [-1.278, 5.42, 0.639], [-1.278, 1.807, 0.639], [-6.387, 5.42, 0.639], [-6.387, 1.807, 0.639], [-3.832, 4.517, 1.916], [-3.832, 0.903, 1.916], [-1.278, 4.517, 1.916], [-1.278, 0.903, 1.916], [-6.387, 4.517, 1.916], [-6.387, 0.903, 1.916], [-2.555, 0.0, 1.916], [-2.555, 3.613, 1.916], [0.0, 0.0, 1.916], [0.0, 3.613, 1.916], [-5.11, 0.0, 1.916], [-5.11, 3.613, 1.916], [-2.555, 6.323, 3.194], [-2.555, 2.71, 3.194], [0.0, 6.323, 3.194], [0.0, 2.71, 3.194], [-5.11, 6.323, 3.194], [-5.11, 2.71, 3.194], [-1.278, 1.807, 3.194], [-1.278, 5.42, 3.194], [-6.387, 1.807, 3.194], [-6.387, 5.42, 3.194], [-3.832, 1.807, 3.194], [-3.832, 5.42, 3.194], [-6.396, 0.901, 4.464], [-3.838, 4.516, 4.466], [-6.389, 4.52, 4.465], [-1.284, 0.904, 4.47], [0.0, 3.62, 4.46], [-5.114, 0.003, 4.46], [-0.008, 0.003, 4.459], [-5.113, 3.618, 4.463], [-2.559, 3.618, 4.468], [-3.836, 0.901, 4.471], [-2.557, 0.0, 4.469], [-1.28, 4.515, 4.466], [-6.39, 1.807, 5.726], [-5.113, 2.708, 5.742], [-6.388, 5.419, 5.731], [-5.11, 6.32, 5.738], [-0.004, 6.321, 5.738], [-0.002, 2.71, 5.737], [-1.281, 1.809, 5.739], [-3.832, 5.416, 5.735], [-2.561, 2.705, 5.748], [-2.555, 6.315, 5.751], [-1.278, 5.412, 5.738], [-3.834, 1.805, 5.74], [-5.108, 3.616, 6.993], [-5.112, -0.006, 6.992], [-7.667, 3.608, 6.991], [-7.669, -0.004, 6.992], [-6.392, 4.514, 7.011], [-6.39, 0.901, 7.008], [-2.555, -0.008, 7.009], [-1.282, 0.895, 7.023], [-2.554, 3.604, 7.009], [-3.827, 4.512, 7.023], [-1.28, 4.505, 7.022], [-3.833, 0.893, 7.025], [-6.389, 5.426, 8.294], [-6.391, 1.814, 8.293], [-0.005, 2.679, 8.307], [-0.008, 6.285, 8.301], [-5.114, 6.294, 8.309], [-5.108, 2.672, 8.302], [-1.282, 1.806, 8.31], [-3.838, 5.417, 8.317], [-3.83, 1.8, 8.317], [-1.283, 5.41, 8.312], [-2.558, 6.293, 8.329], [-2.559, 2.684, 8.334], [-7.658, 3.728, 9.391], [-5.128, 3.72, 9.389], [-5.124, 0.114, 9.393], [-7.655, 0.108, 9.386], [-2.56, 0.11, 9.464], [-2.56, 3.726, 9.467], [-6.391, 4.449, 9.498], [-6.392, 0.837, 9.497], [-1.258, 0.853, 9.565], [-1.262, 4.468, 9.574], [-3.863, 4.464, 9.572], [-3.858, 0.857, 9.576], [-6.388, 3.331, 11.429], [-6.388, 6.944, 11.429], [-0.709, 1.521, 11.527], [-4.407, 5.135, 11.53], [-0.708, 5.135, 11.529], [-4.407, 1.522, 11.532], [-2.558, 6.894, 11.645], [-2.558, 3.28, 11.646], [-6.392, 1.527, 13.258], [-6.391, 5.14, 13.258], [-0.607, 3.284, 13.332], [-0.607, 6.898, 13.332], [-4.506, 3.284, 13.333], [-4.506, 6.897, 13.332], [-2.559, 5.096, 13.394], [-2.559, 1.483, 13.394], [-2.555, 6.91, 15.158], [-4.481, 1.49, 15.15], [-6.387, 6.925, 15.111], [-0.631, 1.491, 15.149], [-2.555, 3.297, 15.158], [-4.481, 5.104, 15.15], [-6.387, 3.311, 15.111], [-0.631, 5.104, 15.149], [-4.479, 6.913, 16.954], [-2.556, 1.491, 16.964], [-0.63, 6.913, 16.954], [-6.389, 1.496, 16.944], [-4.479, 3.3, 16.954], [-2.556, 5.105, 16.964], [-0.63, 3.3, 16.954], [-6.389, 5.109, 16.944], [-2.552, 6.912, 18.768], [-4.469, 1.493, 18.765], [-6.385, 6.913, 18.764], [-0.637, 1.493, 18.765], [-2.552, 3.299, 18.768], [-4.469, 5.106, 18.765], [-6.385, 3.299, 18.764], [-0.637, 5.106, 18.765], [-4.459, 6.913, 20.575], [-2.554, 1.495, 20.587], [-0.644, 6.913, 20.575], [-6.386, 1.491, 20.567], [-4.459, 3.3, 20.575], [-2.554, 5.108, 20.587], [-0.644, 3.3, 20.575], [-6.386, 5.104, 20.567], [-2.55, 6.924, 22.42], [-4.458, 1.49, 22.381], [-6.383, 6.91, 22.372], [-0.643, 1.49, 22.38], [-2.55, 3.31, 22.42], [-4.458, 5.103, 22.381], [-6.383, 3.296, 22.372], [-0.643, 5.103, 22.38]]}, "structure_relaxed_in_r2scan": {"lattice_angstrom": [[0.0, 7.227, 0.0], [-7.665, 0.0, 0.0], [-2.555, -1.718, 37.505]], "species": ["Cu", "Cu", "Cu", "Cu", "Cu", "Cu", "Cu", "Cu", "Pd", "Pd", "Cu", "Cu", "Cu", "Cu", "Pd", "Pd", "N", "N", "N", "N", "N", "N", "B", "B", "B", "B", "B", "B", "N", "N", "B", "B", "B", "B", "N", "N", "N", "N", "B", "B", "N", "N", "N", "N", "B", "N", "B", "N", "B", "B", "B", "B", "B", "N", "B", "B", "B", "N", "B", "N", "N", "N", "N", "B", "N", "N", "B", "N", "B", "N", "B", "B", "N", "B", "B", "N", "N", "N", "N", "N", "N", "N", "B", "B", "B", "B", "B", "B", "N", "N", "N", "N", "N", "N", "B", "B", "B", "B", "B", "B", "N", "N", "N", "N", "N", "N", "B", "B", "B", "B", "B", "B", "N", "N", "N", "N", "N", "N", "B", "B", "B", "B", "B", "B", "N", "N", "N", "N", "N", "N", "B", "B", "B", "B", "B", "B", "N", "N", "N", "N", "N", "N", "B", "B", "B", "B", "B", "B", "N", "N", "N", "N", "B", "B", "B", "B", "B", "N", "B", "N", "B", "N", "B", "N", "N", "N", "B", "B", "N", "N", "B", "B", "B", "B", "B", "B", "N", "N", "B", "N", "B", "N", "N", "N", "B", "B", "N", "N", "N", "N", "B", "B", "B", "B", "N", "N", "B", "B", "B", "B", "B", "B", "N", "N", "N", "N", "N", "N", "Pd", "Pd", "Cu", "Cu", "Cu", "Cu", "Pd", "Pd", "Cu", "Cu", "Cu", "Cu", "Cu", "Cu", "Cu", "Cu", "Pd", "Cu", "Pd", "Cu", "Pd", "Cu", "Pd", "Cu", "Cu", "Cu", "Cu", "Cu", "Cu", "Cu", "Cu", "Cu", "Pd", "Cu", "Pd", "Cu", "Pd", "Cu", "Pd", "Cu", "Cu", "Cu", "Cu", "Cu", "Cu", "Cu", "Cu", "Cu", "Pd", "Cu", "Pd", "Cu", "Pd", "Cu", "Pd", "Cu"], "cartesian_positions_angstrom": [[-3.832, 3.036, -13.364], [-3.832, 6.649, -13.364], [-1.876, 4.849, -13.304], [-5.789, 1.235, -13.305], [-5.789, 4.849, -13.305], [-1.876, 1.235, -13.305], [-7.665, 3.061, -13.207], [-7.665, 6.674, -13.206], [-3.833, 4.844, -11.571], [-3.833, 1.23, -11.571], [-5.665, 6.692, -11.543], [-2.001, 3.078, -11.543], [-5.665, 3.078, -11.543], [-2.001, 6.691, -11.543], [-7.665, 4.852, -11.33], [-7.665, 1.239, -11.33], [-5.13, 6.285, -9.561], [-2.537, 6.286, -9.56], [-2.535, 2.671, -9.559], [-5.128, 2.673, -9.559], [-7.665, 2.672, -9.507], [-7.665, 6.284, -9.507], [-3.833, 5.521, -9.507], [-3.832, 1.907, -9.507], [-6.402, 5.536, -9.42], [-6.401, 1.925, -9.42], [-1.263, 1.923, -9.42], [-1.264, 5.538, -9.421], [-3.834, 0.893, -8.332], [-3.83, 4.505, -8.332], [-5.109, 0.01, -8.336], [-2.558, 0.012, -8.336], [-5.109, 3.627, -8.335], [-2.554, 3.624, -8.335], [-6.391, 4.502, -8.304], [-6.387, 0.89, -8.305], [-1.277, 0.888, -8.304], [-1.276, 4.505, -8.305], [-7.664, 0.018, -8.303], [-0.002, 3.631, -8.302], [-5.108, 2.711, -7.028], [-5.108, 6.328, -7.024], [-2.556, 2.712, -7.025], [-2.557, 6.325, -7.028], [-3.831, 1.811, -7.029], [0.0, 6.322, -7.013], [-3.833, 5.424, -7.029], [-7.665, 2.71, -7.011], [-6.382, 5.426, -7.006], [-6.383, 1.813, -7.006], [-1.282, 5.426, -7.006], [-1.281, 1.813, -7.007], [-5.106, 3.613, -5.753], [-3.834, 0.903, -5.753], [-2.559, -0.001, -5.751], [-2.557, 3.611, -5.748], [-5.107, -0.003, -5.745], [-3.831, 4.516, -5.753], [-7.662, -0.003, -5.744], [-1.279, 4.515, -5.742], [-6.388, 4.512, -5.744], [-1.277, 0.898, -5.745], [-6.384, 0.902, -5.742], [-7.667, 3.61, -5.742], [-5.109, 2.712, -4.472], [-2.555, 6.324, -4.47], [-3.834, 1.806, -4.472], [-5.11, 6.319, -4.466], [-6.385, 1.808, -4.467], [-2.556, 2.707, -4.468], [-6.388, 5.419, -4.469], [-1.279, 1.805, -4.47], [0.0, 6.324, -4.466], [-3.83, 5.419, -4.472], [-1.278, 5.422, -4.467], [-7.666, 2.709, -4.465], [-1.278, 4.517, -3.194], [-1.278, 0.903, -3.194], [-6.387, 4.517, -3.194], [-6.387, 0.903, -3.194], [-3.832, 4.517, -3.194], [-3.832, 0.903, -3.194], [0.0, 0.0, -3.194], [0.0, 3.613, -3.194], [-5.11, 0.0, -3.194], [-5.11, 3.613, -3.194], [-2.555, 0.0, -3.194], [-2.555, 3.613, -3.194], [0.0, 6.323, -1.916], [0.0, 2.71, -1.916], [-5.11, 6.323, -1.916], [-5.11, 2.71, -1.916], [-2.555, 6.323, -1.916], [-2.555, 2.71, -1.916], [-6.387, 1.807, -1.916], [-6.387, 5.42, -1.916], [-3.832, 1.807, -1.916], [-3.832, 5.42, -1.916], [-1.278, 1.807, -1.916], [-1.278, 5.42, -1.916], [-6.387, 0.903, -0.639], [-6.387, 4.517, -0.639], [-3.832, 0.903, -0.639], [-3.832, 4.517, -0.639], [-1.278, 0.903, -0.639], [-1.278, 4.517, -0.639], [-5.11, 3.613, -0.639], [-5.11, 7.227, -0.639], [-2.555, 3.613, -0.639], [-2.555, 7.227, -0.639], [0.0, 3.613, -0.639], [0.0, 7.227, -0.639], [-5.11, 2.71, 0.639], [-5.11, 6.323, 0.639], [-2.555, 2.71, 0.639], [-2.555, 6.323, 0.639], [-7.665, 2.71, 0.639], [-7.665, 6.323, 0.639], [-3.832, 5.42, 0.639], [-3.832, 1.807, 0.639], [-1.278, 5.42, 0.639], [-1.278, 1.807, 0.639], [-6.387, 5.42, 0.639], [-6.387, 1.807, 0.639], [-3.832, 4.517, 1.916], [-3.832, 0.903, 1.916], [-1.278, 4.517, 1.916], [-1.278, 0.903, 1.916], [-6.387, 4.517, 1.916], [-6.387, 0.903, 1.916], [-2.555, 0.0, 1.916], [-2.555, 3.613, 1.916], [0.0, 0.0, 1.916], [0.0, 3.613, 1.916], [-5.11, 0.0, 1.916], [-5.11, 3.613, 1.916], [-2.555, 6.323, 3.194], [-2.555, 2.71, 3.194], [0.0, 6.323, 3.194], [0.0, 2.71, 3.194], [-5.11, 6.323, 3.194], [-5.11, 2.71, 3.194], [-1.278, 1.807, 3.194], [-1.278, 5.42, 3.194], [-6.387, 1.807, 3.194], [-6.387, 5.42, 3.194], [-3.832, 1.807, 3.194], [-3.832, 5.42, 3.194], [-6.388, 0.905, 4.467], [-3.831, 4.515, 4.468], [-6.388, 4.514, 4.464], [-1.279, 0.901, 4.468], [-0.004, 3.614, 4.468], [-5.11, 0.002, 4.467], [-0.0, 0.0, 4.469], [-5.109, 3.613, 4.468], [-2.554, 3.613, 4.472], [-3.832, 0.904, 4.47], [-2.556, -0.001, 4.473], [-1.279, 4.519, 4.471], [-6.388, 1.808, 5.743], [-5.108, 2.709, 5.745], [-6.385, 5.419, 5.738], [-5.108, 6.324, 5.743], [0.002, 6.321, 5.744], [-0.003, 2.709, 5.743], [-1.28, 1.804, 5.748], [-3.831, 5.419, 5.747], [-2.554, 2.71, 5.753], [-2.555, 6.32, 5.752], [-1.279, 5.42, 5.752], [-3.829, 1.806, 5.75], [-5.107, 3.622, 7.008], [-5.106, 0.008, 7.007], [-7.666, 3.62, 7.007], [-7.667, 0.008, 7.006], [-6.387, 4.521, 7.009], [-6.387, 0.907, 7.012], [-2.555, 0.005, 7.026], [-1.279, 0.906, 7.025], [-2.555, 3.619, 7.028], [-3.831, 4.521, 7.024], [-1.278, 4.518, 7.028], [-3.83, 0.906, 7.026], [-6.388, 5.441, 8.304], [-6.388, 1.829, 8.305], [-0.001, 2.698, 8.306], [-0.0, 6.312, 8.306], [-5.11, 6.31, 8.305], [-5.111, 2.698, 8.307], [-1.279, 1.82, 8.334], [-3.831, 5.433, 8.334], [-3.83, 1.823, 8.334], [-1.28, 5.436, 8.334], [-2.557, 6.317, 8.333], [-2.553, 2.704, 8.333], [-7.652, 3.734, 9.419], [-5.124, 3.735, 9.419], [-5.123, 0.12, 9.418], [-7.652, 0.121, 9.419], [-2.556, 0.109, 9.506], [-2.555, 3.722, 9.507], [-6.388, 4.478, 9.504], [-6.388, 0.864, 9.504], [-1.258, 0.872, 9.561], [-1.257, 4.486, 9.559], [-3.853, 4.485, 9.561], [-3.853, 0.873, 9.559], [-6.388, 3.121, 11.348], [-6.388, 6.734, 11.348], [-0.723, 1.34, 11.538], [-4.387, 4.954, 11.537], [-0.723, 4.954, 11.537], [-4.387, 1.34, 11.537], [-2.555, 6.717, 11.586], [-2.555, 3.104, 11.586], [-6.387, 1.335, 13.218], [-6.387, 4.948, 13.218], [-0.598, 3.112, 13.31], [-0.598, 6.725, 13.31], [-4.512, 3.112, 13.31], [-4.512, 6.725, 13.31], [-2.555, 4.92, 13.37], [-2.555, 1.306, 13.37], [-2.555, 6.735, 15.141], [-4.478, 1.316, 15.117], [-6.388, 6.745, 15.11], [-0.632, 1.316, 15.117], [-2.555, 3.122, 15.141], [-4.478, 4.93, 15.117], [-6.388, 3.132, 15.109], [-0.632, 4.93, 15.117], [-4.477, 6.74, 16.942], [-2.555, 1.316, 16.941], [-0.633, 6.74, 16.942], [-6.387, 1.32, 16.927], [-4.477, 3.127, 16.942], [-2.555, 4.93, 16.941], [-0.633, 3.127, 16.942], [-6.387, 4.934, 16.927], [-2.555, 6.74, 18.758], [-4.471, 1.323, 18.756], [-6.388, 6.74, 18.754], [-0.639, 1.323, 18.756], [-2.555, 3.126, 18.758], [-4.471, 4.936, 18.756], [-6.388, 3.126, 18.754], [-0.639, 4.936, 18.756], [-4.466, 6.745, 20.57], [-2.555, 1.324, 20.586], [-0.645, 6.745, 20.57], [-6.387, 1.321, 20.572], [-4.466, 3.132, 20.57], [-2.555, 4.937, 20.586], [-0.645, 3.132, 20.57], [-6.387, 4.934, 20.572], [-2.555, 6.751, 22.404], [-4.464, 1.326, 22.396], [-6.388, 6.742, 22.371], [-0.646, 1.326, 22.396], [-2.555, 3.138, 22.404], [-4.464, 4.939, 22.396], [-6.388, 3.129, 22.371], [-0.646, 4.939, 22.396]]}}, {"contact_face": "(110)", "contact_strains_percent": [-1.6, -1.6], "area_angstrom2": 55.4, "formula": "B90Cu47N90Pd19", "electron_barrier_eV": 2.77, "hole_barrier_eV": 3.01, "interface_energy_J_per_m2": 3.8, "rough_electron_barriers_at_the_semiconductors_upper_and_lower_faces_from_the_field_in_its_middle_eV": [2.58, 2.95], "k_mesh": [4, 4, 1], "largest_force_eV_per_angstrom": 0.33, "relaxation_settled": true, "thickest_mixed_layer_angstrom": 0.0, "contact_atoms": 66, "contact_atoms_over_3.6_angstrom_from_the_semiconductors": 44, "structure_from_the_learned_potential": {"lattice_angstrom": [[5.11, 3.613, 0.0], [-5.11, 7.227, 0.0], [-2.615, -0.04, 34.901]], "species": ["Pd", "Cu", "Pd", "Cu", "Pd", "Cu", "Cu", "Cu", "Cu", "Cu", "Cu", "Cu", "Cu", "Pd", "Cu", "Pd", "Pd", "Pd", "N", "N", "N", "N", "N", "N", "B", "B", "B", "B", "B", "B", "N", "B", "N", "N", "B", "B", "B", "N", "N", "B", "B", "N", "N", "N", "B", "B", "N", "N", "N", "N", "B", "B", "B", "B", "B", "N", "N", "B", "N", "B", "N", "N", "B", "B", "B", "N", "N", "N", "N", "N", "N", "N", "B", "B", "B", "B", "B", "B", "N", "N", "N", "N", "N", "N", "B", "B", "B", "B", "B", "B", "N", "N", "N", "N", "N", "N", "B", "B", "B", "B", "B", "B", "N", "N", "N", "N", "N", "N", "B", "B", "B", "B", "B", "B", "N", "N", "N", "N", "N", "N", "B", "B", "B", "B", "B", "B", "N", "N", "N", "N", "N", "N", "B", "B", "B", "B", "B", "B", "B", "N", "B", "N", "B", "N", "N", "B", "N", "B", "N", "B", "N", "B", "N", "B", "N", "B", "N", "B", "N", "N", "B", "B", "B", "B", "B", "B", "B", "N", "N", "B", "N", "N", "N", "N", "B", "N", "B", "B", "N", "B", "N", "B", "B", "N", "N", "N", "B", "B", "B", "B", "B", "B", "N", "N", "N", "N", "N", "N", "Pd", "Cu", "Cu", "Cu", "Pd", "Pd", "Cu", "Cu", "Cu", "Cu", "Cu", "Cu", "Pd", "Pd", "Cu", "Pd", "Cu", "Cu", "Cu", "Cu", "Cu", "Cu", "Cu", "Cu", "Pd", "Cu", "Pd", "Cu", "Pd", "Cu", "Cu", "Cu", "Cu", "Cu", "Cu", "Cu", "Pd", "Cu", "Pd", "Cu", "Pd", "Cu", "Cu", "Cu", "Cu", "Cu", "Cu", "Cu"], "cartesian_positions_angstrom": [[-0.503, 3.569, -12.917], [-3.051, 7.19, -12.892], [2.926, 2.354, -12.855], [0.37, 5.97, -12.848], [1.212, 8.403, -12.832], [3.753, 4.78, -12.811], [-1.756, 5.448, -11.596], [2.442, 6.538, -11.586], [-0.086, 10.232, -11.566], [-0.883, 7.733, -11.555], [0.759, 1.794, -11.556], [1.664, 4.144, -11.527], [3.76, 4.814, -10.304], [-3.092, 7.192, -10.298], [1.227, 8.426, -10.277], [-0.618, 3.589, -10.243], [0.424, 6.012, -10.101], [3.029, 2.398, -10.039], [3.843, 4.466, -8.307], [1.288, 8.077, -8.307], [1.27, 4.48, -8.29], [-1.286, 8.091, -8.282], [-3.839, 8.054, -8.263], [-1.285, 4.437, -8.252], [2.554, 3.701, -8.227], [-0.0, 7.313, -8.227], [-2.557, 7.349, -8.126], [0.004, 3.733, -8.125], [-2.551, 3.76, -8.081], [0.003, 0.155, -8.084], [-0.006, 9.911, -7.059], [-1.276, 1.812, -7.04], [2.553, 2.694, -7.046], [2.55, 6.296, -7.052], [-1.284, 9.025, -7.034], [-3.833, 5.426, -7.04], [1.273, 5.407, -7.04], [-2.551, 6.298, -7.04], [-0.004, 6.31, -7.048], [1.284, 1.815, -7.031], [-1.272, 5.43, -7.035], [0.007, 2.683, -7.038], [3.83, 4.514, -5.754], [1.274, 8.131, -5.758], [2.553, 3.613, -5.739], [0.001, 7.228, -5.738], [1.276, 4.51, -5.74], [-1.279, 8.125, -5.741], [-1.277, 4.515, -5.746], [1.28, 0.9, -5.746], [0.002, 0.005, -5.725], [-2.555, 7.224, -5.72], [-2.558, 3.623, -5.724], [0.001, 3.614, -5.726], [1.273, 5.419, -4.466], [2.552, 2.706, -4.479], [-0.004, 6.32, -4.479], [-1.28, 1.804, -4.467], [-2.56, 6.314, -4.469], [-3.837, 5.416, -4.468], [2.552, 6.32, -4.481], [-0.004, 9.934, -4.477], [-1.28, 9.032, -4.463], [1.278, 1.806, -4.465], [-1.279, 5.42, -4.464], [-0.002, 2.703, -4.474], [1.278, 8.13, -3.194], [1.278, 0.903, -3.194], [3.832, 4.517, -3.194], [-1.278, 4.517, -3.194], [-1.278, 8.13, -3.194], [1.278, 4.517, -3.194], [-2.555, 7.227, -3.194], [2.555, 3.613, -3.194], [0.0, 3.613, -3.194], [0.0, 7.227, -3.194], [-5.11, 7.227, -3.194], [-2.555, 3.613, -3.194], [-2.555, 6.323, -1.916], [2.555, 2.71, -1.916], [0.0, 2.71, -1.916], [0.0, 6.323, -1.916], [0.0, 9.936, -1.916], [2.555, 6.323, -1.916], [-1.278, 9.033, -1.916], [-1.278, 1.807, -1.916], [1.278, 5.42, -1.916], [-3.832, 5.42, -1.916], [1.278, 1.807, -1.916], [-1.278, 5.42, -1.916], [-1.278, 8.13, -0.639], [3.832, 4.517, -0.639], [1.278, 4.517, -0.639], [1.278, 8.13, -0.639], [1.278, 0.903, -0.639], [-1.278, 4.517, -0.639], [-5.11, 7.227, -0.639], [0.0, 3.613, -0.639], [-2.555, 3.613, -0.639], [-2.555, 7.227, -0.639], [2.555, 3.613, -0.639], [0.0, 7.227, -0.639], [0.0, 9.936, 0.639], [0.0, 2.71, 0.639], [2.555, 6.323, 0.639], [-2.555, 6.323, 0.639], [2.555, 2.71, 0.639], [0.0, 6.323, 0.639], [1.278, 1.807, 0.639], [1.278, 5.42, 0.639], [-1.278, 5.42, 0.639], [-1.278, 9.033, 0.639], [-1.278, 1.807, 0.639], [-3.832, 5.42, 0.639], [1.278, 0.903, 1.916], [1.278, 4.517, 1.916], [-1.278, 4.517, 1.916], [-1.278, 8.13, 1.916], [3.832, 4.517, 1.916], [1.278, 8.13, 1.916], [2.555, 3.613, 1.916], [-2.555, 3.613, 1.916], [0.0, 7.227, 1.916], [-5.11, 7.227, 1.916], [0.0, 3.613, 1.916], [-2.555, 7.227, 1.916], [2.555, 2.71, 3.194], [2.555, 6.323, 3.194], [0.0, 6.323, 3.194], [0.0, 9.936, 3.194], [0.0, 2.71, 3.194], [-2.555, 6.323, 3.194], [-1.278, 1.807, 3.194], [-1.278, 5.42, 3.194], [-3.832, 5.42, 3.194], [1.278, 1.807, 3.194], [1.278, 5.42, 3.194], [-1.278, 9.033, 3.194], [0.007, 7.225, 4.465], [1.278, 0.899, 4.468], [0.001, 3.612, 4.469], [1.279, 8.136, 4.48], [2.556, 3.609, 4.467], [-1.273, 8.124, 4.466], [-1.277, 4.515, 4.476], [-2.552, 7.227, 4.468], [1.279, 4.51, 4.473], [-0.0, 0.0, 4.467], [3.829, 4.514, 4.474], [-2.555, 3.613, 4.47], [0.005, 6.316, 5.752], [-1.281, 9.027, 5.73], [-0.007, 9.93, 5.747], [1.275, 1.794, 5.741], [-2.552, 6.315, 5.747], [-1.274, 5.414, 5.747], [0.006, 2.704, 5.752], [-3.831, 5.424, 5.745], [2.548, 2.696, 5.744], [2.562, 6.312, 5.751], [1.283, 5.415, 5.738], [-1.269, 1.803, 5.744], [-0.002, -0.003, 6.99], [0.008, 7.227, 6.988], [2.548, 3.612, 6.981], [-2.548, 7.218, 6.996], [-2.552, 3.605, 7.001], [-1.274, 8.123, 7.014], [1.28, 0.886, 7.02], [0.002, 3.604, 7.016], [-1.275, 4.5, 7.028], [1.282, 8.124, 7.025], [1.277, 4.511, 7.03], [3.828, 4.501, 7.026], [-1.277, 9.037, 8.287], [0.004, 9.901, 8.308], [1.272, 1.795, 8.301], [-3.828, 5.418, 8.311], [-2.552, 6.284, 8.324], [-1.266, 1.801, 8.311], [0.008, 6.277, 8.316], [-1.268, 5.398, 8.313], [1.288, 5.407, 8.324], [2.57, 6.285, 8.331], [2.55, 2.672, 8.311], [-0.002, 2.678, 8.335], [0.008, 7.372, 9.328], [0.007, 0.115, 9.357], [2.564, 3.748, 9.348], [-2.56, 7.363, 9.38], [-2.556, 3.732, 9.422], [-0.0, 3.69, 9.519], [-1.273, 8.062, 9.517], [1.267, 8.055, 9.536], [-3.844, 8.063, 9.56], [3.843, 4.408, 9.58], [-1.284, 4.492, 9.584], [1.296, 4.447, 9.591], [0.326, 2.331, 11.381], [-1.773, 5.773, 11.33], [4.346, 3.604, 11.526], [1.183, 4.799, 11.567], [2.005, 7.23, 11.581], [-1.446, 8.315, 11.634], [0.696, 9.013, 12.814], [-3.581, 7.729, 12.832], [-0.89, 4.058, 12.862], [2.352, 2.912, 12.854], [3.284, 5.418, 12.864], [-0.058, 6.587, 12.903], [-2.228, 5.93, 14.026], [4.506, 3.539, 14.109], [0.308, 2.313, 14.149], [1.178, 4.752, 14.153], [-1.438, 8.357, 14.166], [2.029, 7.162, 14.179], [0.729, 8.96, 15.436], [-3.544, 7.722, 15.447], [-0.966, 4.148, 15.47], [-0.138, 6.541, 15.474], [2.419, 2.937, 15.487], [3.288, 5.337, 15.492], [-1.408, 8.35, 16.773], [4.558, 3.528, 16.759], [2.001, 7.151, 16.773], [-2.262, 5.942, 16.737], [0.304, 2.321, 16.782], [1.148, 4.74, 16.786], [-0.134, 6.542, 18.088], [0.721, 8.955, 18.075], [3.276, 5.339, 18.094], [-0.975, 4.134, 18.09], [-3.53, 7.74, 18.083], [2.427, 2.932, 18.1], [-2.26, 5.932, 19.399], [-1.412, 8.351, 19.415], [1.148, 4.74, 19.428], [1.998, 7.144, 19.387], [4.562, 3.534, 19.397], [0.302, 2.328, 19.414], [-0.974, 4.131, 20.723], [-0.145, 6.553, 20.708], [2.427, 2.929, 20.716], [3.286, 5.337, 20.711], [0.716, 8.949, 20.698], [-3.52, 7.746, 20.717]]}, "structure_relaxed_in_r2scan": {"lattice_angstrom": [[5.11, 3.613, 0.0], [-5.11, 7.227, 0.0], [-2.617, -0.036, 34.873]], "species": ["Pd", "Cu", "Pd", "Cu", "Pd", "Cu", "Cu", "Cu", "Cu", "Cu", "Cu", "Cu", "Cu", "Pd", "Cu", "Pd", "Pd", "Pd", "N", "N", "N", "N", "N", "N", "B", "B", "B", "B", "B", "B", "N", "B", "N", "N", "B", "B", "B", "N", "N", "B", "B", "N", "N", "N", "B", "B", "N", "N", "N", "N", "B", "B", "B", "B", "B", "N", "N", "B", "N", "B", "N", "N", "B", "B", "B", "N", "N", "N", "N", "N", "N", "N", "B", "B", "B", "B", "B", "B", "N", "N", "N", "N", "N", "N", "B", "B", "B", "B", "B", "B", "N", "N", "N", "N", "N", "N", "B", "B", "B", "B", "B", "B", "N", "N", "N", "N", "N", "N", "B", "B", "B", "B", "B", "B", "N", "N", "N", "N", "N", "N", "B", "B", "B", "B", "B", "B", "N", "N", "N", "N", "N", "N", "B", "B", "B", "B", "B", "B", "B", "N", "B", "N", "B", "N", "N", "B", "N", "B", "N", "B", "N", "B", "N", "B", "N", "B", "N", "B", "N", "N", "B", "B", "B", "B", "B", "B", "B", "N", "N", "B", "N", "N", "N", "N", "B", "N", "B", "B", "N", "B", "N", "B", "B", "N", "N", "N", "B", "B", "B", "B", "B", "B", "N", "N", "N", "N", "N", "N", "Pd", "Cu", "Cu", "Cu", "Pd", "Pd", "Cu", "Cu", "Cu", "Cu", "Cu", "Cu", "Pd", "Pd", "Cu", "Pd", "Cu", "Cu", "Cu", "Cu", "Cu", "Cu", "Cu", "Cu", "Pd", "Cu", "Pd", "Cu", "Pd", "Cu", "Cu", "Cu", "Cu", "Cu", "Cu", "Cu", "Pd", "Cu", "Pd", "Cu", "Pd", "Cu", "Cu", "Cu", "Cu", "Cu", "Cu", "Cu"], "cartesian_positions_angstrom": [[-0.62, 3.547, -12.888], [-3.156, 7.167, -12.873], [2.811, 2.33, -12.844], [0.254, 5.945, -12.849], [1.111, 8.372, -12.846], [3.646, 4.748, -12.808], [-1.859, 5.432, -11.598], [2.312, 6.489, -11.59], [-0.185, 10.198, -11.569], [-0.986, 7.716, -11.548], [0.65, 1.761, -11.544], [1.539, 4.12, -11.508], [3.668, 4.777, -10.308], [-3.179, 7.149, -10.249], [1.16, 8.385, -10.294], [-0.742, 3.543, -10.2], [0.273, 6.015, -10.053], [2.899, 2.404, -10.02], [3.835, 4.48, -8.294], [1.277, 8.09, -8.3], [1.263, 4.499, -8.283], [-1.293, 8.116, -8.278], [-3.848, 8.076, -8.249], [-1.295, 4.465, -8.241], [2.54, 3.695, -8.261], [-0.017, 7.308, -8.256], [-2.557, 7.354, -8.154], [0.0, 3.738, -8.157], [-2.558, 3.772, -8.092], [-0.004, 0.17, -8.087], [-0.012, 9.924, -7.052], [-1.283, 1.822, -7.062], [2.541, 2.708, -7.039], [2.546, 6.308, -7.046], [-1.297, 9.038, -7.055], [-3.841, 5.436, -7.065], [1.263, 5.421, -7.063], [-2.564, 6.309, -7.038], [-0.01, 6.32, -7.038], [1.274, 1.831, -7.051], [-1.28, 5.451, -7.054], [-0.006, 2.696, -7.035], [3.822, 4.527, -5.749], [1.274, 8.139, -5.753], [2.545, 3.62, -5.752], [-0.005, 7.235, -5.751], [1.268, 4.522, -5.741], [-1.282, 8.135, -5.739], [-1.284, 4.531, -5.744], [1.272, 0.908, -5.739], [-0.01, 0.014, -5.734], [-2.558, 7.235, -5.74], [-2.558, 3.625, -5.733], [-0.009, 3.622, -5.738], [1.267, 5.42, -4.473], [2.551, 2.715, -4.471], [-0.008, 6.327, -4.473], [-1.282, 1.811, -4.472], [-2.561, 6.324, -4.472], [-3.838, 5.421, -4.474], [2.546, 6.323, -4.472], [-0.004, 9.94, -4.474], [-1.283, 9.036, -4.472], [1.277, 1.808, -4.47], [-1.282, 5.422, -4.469], [-0.002, 2.709, -4.47], [1.278, 8.13, -3.194], [1.278, 0.903, -3.194], [3.832, 4.517, -3.194], [-1.278, 4.517, -3.194], [-1.278, 8.13, -3.194], [1.278, 4.517, -3.194], [-2.555, 7.227, -3.194], [2.555, 3.613, -3.194], [0.0, 3.613, -3.194], [0.0, 7.227, -3.194], [-5.11, 7.227, -3.194], [-2.555, 3.613, -3.194], [-2.555, 6.323, -1.916], [2.555, 2.71, -1.916], [0.0, 2.71, -1.916], [0.0, 6.323, -1.916], [0.0, 9.936, -1.916], [2.555, 6.323, -1.916], [-1.278, 9.033, -1.916], [-1.278, 1.807, -1.916], [1.278, 5.42, -1.916], [-3.832, 5.42, -1.916], [1.278, 1.807, -1.916], [-1.278, 5.42, -1.916], [-1.278, 8.13, -0.639], [3.832, 4.517, -0.639], [1.278, 4.517, -0.639], [1.278, 8.13, -0.639], [1.278, 0.903, -0.639], [-1.278, 4.517, -0.639], [-5.11, 7.227, -0.639], [0.0, 3.613, -0.639], [-2.555, 3.613, -0.639], [-2.555, 7.227, -0.639], [2.555, 3.613, -0.639], [0.0, 7.227, -0.639], [0.0, 9.936, 0.639], [0.0, 2.71, 0.639], [2.555, 6.323, 0.639], [-2.555, 6.323, 0.639], [2.555, 2.71, 0.639], [0.0, 6.323, 0.639], [1.278, 1.807, 0.639], [1.278, 5.42, 0.639], [-1.278, 5.42, 0.639], [-1.278, 9.033, 0.639], [-1.278, 1.807, 0.639], [-3.832, 5.42, 0.639], [1.278, 0.903, 1.916], [1.278, 4.517, 1.916], [-1.278, 4.517, 1.916], [-1.278, 8.13, 1.916], [3.832, 4.517, 1.916], [1.278, 8.13, 1.916], [2.555, 3.613, 1.916], [-2.555, 3.613, 1.916], [0.0, 7.227, 1.916], [-5.11, 7.227, 1.916], [0.0, 3.613, 1.916], [-2.555, 7.227, 1.916], [2.555, 2.71, 3.194], [2.555, 6.323, 3.194], [0.0, 6.323, 3.194], [0.0, 9.936, 3.194], [0.0, 2.71, 3.194], [-2.555, 6.323, 3.194], [-1.278, 1.807, 3.194], [-1.278, 5.42, 3.194], [-3.832, 5.42, 3.194], [1.278, 1.807, 3.194], [1.278, 5.42, 3.194], [-1.278, 9.033, 3.194], [0.0, 7.225, 4.468], [1.276, 0.899, 4.466], [-0.003, 3.608, 4.473], [1.279, 8.127, 4.469], [2.553, 3.613, 4.469], [-1.278, 8.129, 4.467], [-1.274, 4.519, 4.472], [-2.555, 7.225, 4.468], [1.273, 4.513, 4.47], [-0.002, -0.003, 4.467], [3.832, 4.515, 4.468], [-2.551, 3.615, 4.467], [0.004, 6.315, 5.747], [-1.28, 9.031, 5.742], [-0.003, 9.937, 5.746], [1.276, 1.8, 5.746], [-2.557, 6.324, 5.748], [-1.281, 5.419, 5.752], [0.0, 2.703, 5.75], [-3.832, 5.419, 5.745], [2.551, 2.708, 5.747], [2.551, 6.326, 5.749], [1.28, 5.413, 5.751], [-1.283, 1.809, 5.744], [0.002, 0.005, 7.008], [-0.002, 7.229, 7.003], [2.549, 3.625, 7.005], [-2.55, 7.233, 7.019], [-2.556, 3.617, 7.022], [-1.274, 8.14, 7.016], [1.277, 0.901, 7.018], [-0.006, 3.608, 7.03], [-1.277, 4.515, 7.024], [1.274, 8.127, 7.015], [1.27, 4.515, 7.033], [3.833, 4.519, 7.017], [-1.278, 9.062, 8.314], [0.007, 9.926, 8.308], [1.265, 1.81, 8.328], [-3.823, 5.436, 8.327], [-2.555, 6.314, 8.322], [-1.276, 1.821, 8.331], [0.004, 6.29, 8.319], [-1.284, 5.415, 8.333], [1.284, 5.418, 8.349], [2.557, 6.302, 8.33], [2.545, 2.7, 8.316], [-0.009, 2.694, 8.324], [0.005, 7.386, 9.35], [0.01, 0.135, 9.388], [2.557, 3.764, 9.375], [-2.546, 7.343, 9.485], [-2.558, 3.73, 9.459], [-0.012, 3.669, 9.566], [-1.268, 8.096, 9.482], [1.265, 8.077, 9.517], [-3.846, 8.091, 9.552], [3.835, 4.441, 9.568], [-1.288, 4.505, 9.568], [1.286, 4.456, 9.58], [0.161, 2.312, 11.326], [-1.765, 5.707, 11.232], [4.257, 3.519, 11.563], [1.078, 4.757, 11.576], [1.897, 7.195, 11.534], [-1.596, 8.238, 11.589], [0.548, 8.969, 12.812], [-3.73, 7.704, 12.828], [-1.007, 4.021, 12.858], [2.217, 2.864, 12.838], [3.167, 5.383, 12.853], [-0.174, 6.548, 12.902], [-2.357, 5.898, 13.98], [4.375, 3.508, 14.119], [0.183, 2.281, 14.144], [1.064, 4.713, 14.153], [-1.565, 8.318, 14.139], [1.914, 7.132, 14.157], [0.619, 8.927, 15.418], [-3.664, 7.694, 15.435], [-1.092, 4.13, 15.464], [-0.257, 6.514, 15.455], [2.298, 2.899, 15.486], [3.167, 5.304, 15.497], [-1.52, 8.324, 16.746], [4.446, 3.504, 16.754], [1.881, 7.125, 16.758], [-2.379, 5.914, 16.714], [0.183, 2.299, 16.768], [1.032, 4.713, 16.778], [-0.248, 6.514, 18.063], [0.608, 8.936, 18.055], [3.161, 5.32, 18.088], [-1.093, 4.106, 18.075], [-3.64, 7.717, 18.063], [2.314, 2.908, 18.078], [-2.372, 5.916, 19.374], [-1.516, 8.327, 19.373], [1.031, 4.712, 19.406], [1.888, 7.122, 19.372], [4.449, 3.51, 19.379], [0.184, 2.303, 19.393], [-1.095, 4.112, 20.702], [-0.251, 6.526, 20.681], [2.316, 2.905, 20.694], [3.171, 5.312, 20.693], [0.612, 8.92, 20.663], [-3.637, 7.735, 20.684]]}}], "notes_on_the_results": {"notes": ["the search could add or remove atoms at the chemical potentials given, as if from a reservoir, and the interface energy includes what that gained; had the two crystals been their only source, with pure elements left over, the same cells would give 3.73 J/m², or less if those elements reacted in turn"]}, "run_times": ["structure search with the learned potential PET-MAD, 3 runs (172 to 264 atoms): 1,069 to 1,854 s each on 16 vCPUs (AMD EPYC, Intel Xeon).", "r²SCAN relaxation in our DFT code, 3 runs (172 to 264 atoms): 232 to 1,736 s each on 16 vCPUs (Intel Xeon).", "r²SCAN single point in our DFT code (172 atoms): 1,069 s on 16 vCPUs (Intel Xeon).", "r²SCAN single point in our DFT code, 2 runs (246 to 264 atoms): 376 to 483 s each on 16 vCPUs (Intel Xeon)."]}